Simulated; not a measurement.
{"formula": "FeP4", "space_group": "P2_1/c", "property": "band gap under pressure", "method": {"name": "r²SCAN, from cells of slightly less and more volume with the shape and atoms relaxed, at 0 K", "program": "dft", "known_error": "In our tests of r²SCAN on nine mostly stiff crystals without moments, the gap's dE/d ln V was on average 1.0 eV from the measured one and its dE/dP 7 meV per GPa, though a soft crystal's error per GPa can be many times that."}, "notes": ["The remaining notes are on the crystal's structure and ground state.", "A real form can lie above another if it is made at high pressure or temperature. DFT can also misrank two forms, as r²SCAN puts rutile above anatase, and hcp Co above bcc.", "r²SCAN puts the magnetic metals Cr, Fe and Co too low in energy beside many of their compounds, so one that has been made can seem unstable, most of all where that element is among its competing phases.", "The gap in r²SCAN is typically 20 to 30% too narrow, by our tests."], "caution": "The crystal's structure or ground state is in some doubt; see the notes after the results.", "structure": {"cell": {"a": 4.615, "b": 13.641, "c": 6.997, "beta": 101.57}, "sites": [["Fe", "2a", 0, 0, 0], ["Fe", "4e", 0.1426, 0.1695, 0.3812], ["P", "4e", 0.0725, 0.7249, 0.8644], ["P", "4e", 0.1961, 0.5535, 0.2506], ["P", "4e", 0.2636, 0.6129, 0.6953], ["P", "4e", 0.3455, 0.1072, 0.1465], ["P", "4e", 0.3686, 0.056, 0.5706], ["P", "4e", 0.4927, 0.2195, 0.9686]], "relaxed_in": "r²SCAN", "starting_structure": "a calculated one from the Materials Project"}, "values": {"gap_slope_with_pressure_meV_per_GPa": 9.2, "gap_slope_with_log_volume_eV": -1.32, "least_direct_gap_slope_with_log_volume_eV": -1.34, "hydrostatic_bulk_modulus_GPa": 143}, "ground_state": {"method": "r²SCAN", "program": "dft", "energy_above_hull_meV_per_atom": 6, "band_gap_eV": 1.23, "magnetic_order": "none"}, "notes_on_the_results": {"notes": ["With 2% less and more volume (steps of 0.02 in ln V), and the shape and atoms relaxed, the pressure changes by +3.00 and −2.73 GPa, which is a bulk modulus of 143 GPa. Each 1% of volume changes a by 0.33%, b by 0.32% and c by 0.35%, and the angles too.", "The r²SCAN gap changes by +26 meV when squeezed and by −27 meV when stretched, so dE/d ln V is −1.32 eV and dE/dP is 9.2 meV per GPa.", "The least direct gap changes by +26 meV when squeezed and by −28 meV when stretched, so its dE/d ln V is −1.34 eV and its dE/dP is 9.3 meV per GPa.", "The remaining notes are on the crystal's structure and ground state.", "The crystal lies 6 meV per atom above another structure of this formula, a measured one (COD 1539808) in space group C2/c."]}, "run_times": {"this_property": ["r²SCAN relaxation in a fixed cell, 7 runs (30 atoms, 108 k-points): from 24 s (2 steps) to 43 s (4 steps) on 16 vCPUs (AMD EPYC), summing to 3.9 min.", "r²SCAN single point with band energies, 3 runs (30 atoms, 20 k-points): from 12 s (bands at 37 k-points) to 19 s (bands at 38 k-points) on 16 vCPUs (AMD EPYC), summing to 44 s.", "Together these used 74 vCPU-minutes."]}}